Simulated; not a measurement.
{"formula": "CaZnMn(AsO4)2(OH)·H2O", "space_group": "P1", "property": "orbital make-up of the electronic states", "method": {"name": "r²SCAN+U (U = 1.7 eV on Mn), with Löwdin's projections of the states", "program": "our DFT code", "known_error": "In our tests on eleven compounds of Cr to Ni, VASP's U, which acts on other orbitals than our DFT code's, gave the d states 1 to 9 points more of the valence edge, in one made the lowest empty state another band's, and moved the d states' centre up by up to 0.4 eV and the anion's p down by up to 0.6 in the five where those were compared, while another choice of orbitals often changes a share by 10 to 60% of itself."}, "notes": ["Our DFT code projects the states on free atoms' orbitals, made orthogonal by Löwdin's method, and our own script averages over energy, so counts and shares are approximate.", "A shell's centre is the mean energy of the middle 80% of its filled states, over all its element's atoms, and its marks are the means around their 10% and 90% points. Its count includes its share of the bonds, so a formally empty shell has one too.", "What a shell has below the lowest energy that is counted, as in the 2s bands of N, O and F, is left out, so its count can be short.", "In our tests against measurement (in arXiv:1505.05245 and arXiv:2007.11150), r²SCAN put the d states of Zn and Cd 1.6 to 3.2 eV too high.", "Energies are from the valence-band top, and states are counted down to −12 eV, or −17 for Zn 3d and As 4s. A shell may have gaps between its marks, so its centre is a mean and needn't be a level. Weight in a distant band can pull a mark far out, and the centre too.", "The U lowers the filled states of the shell that it acts on and raises the empty ones, so these figures depend on its size.", "The shares of the highest filled and the lowest empty state are means over any states that are degenerate with them. Those within 0.3 eV can differ, since a flatter band nearby can outweigh that state.", "The rest of the states lies in shells that aren't named, such as most elements' outer s, or in no orbital, as between the atoms. Most metals' empty p shells aren't projected on, so their neighbours' counts and shares take in part of that weight.", "The empty d shell of Ca is projected on for the shares, and not for the counts.", "The d shell of Ca is wide enough to take in part of the neighbours' states, so its weight in the filled states can be too high.", "The remaining notes are on the crystal's structure and ground state.", "In our tests on oxides, the gap in r²SCAN with a U missed measured ones by 0.5 eV on average, and was about as often too wide as too narrow.", "r²SCAN+U can choose the wrong magnetic order, or give one to a crystal that really has none."], "caution": "The crystal's structure or ground state is in some doubt; see the notes after the results.", "values": {"filled_shells": {"Zn 3d": {"electrons_per_atom": 9.9, "centre_eV": -4.26, "lower_mark_eV": -5.6, "upper_mark_eV": -2.1}, "Mn 3d": {"electrons_per_atom": 4.9, "centre_eV": -3.59, "lower_mark_eV": -6.0, "upper_mark_eV": -0.9}, "H 1s": {"electrons_per_atom": 0.3, "centre_eV": -7.66, "lower_mark_eV": -9.3, "upper_mark_eV": -4.6}, "As 4s": {"electrons_per_atom": 0.5, "centre_eV": -9.01, "lower_mark_eV": -9.4, "upper_mark_eV": -6.7}, "As 4p": {"electrons_per_atom": 1.2, "centre_eV": -5.14, "lower_mark_eV": -6.5, "upper_mark_eV": -2.8}, "O 2p": {"electrons_per_atom": 5.1, "centre_eV": -3.22, "lower_mark_eV": -7.0, "upper_mark_eV": -1.1}}, "shares_within_0.3_eV_of_the_valence_band_top_percent": {"O 2p": 56, "Mn 3d": 37, "Zn 3d": 1, "As 4p": 1, "the rest": 4}, "shares_within_0.3_eV_of_the_conduction_band_bottom_percent": {"Mn 3d": 54, "O 2p": 37, "As 4p": 1, "the rest": 6}, "shares_of_the_highest_filled_state_percent": {"O 2p": 59, "Mn 3d": 35, "Zn 3d": 2, "As 4p": 1, "the rest": 4}, "shares_of_the_lowest_empty_state_percent": {"Mn 3d": 54, "O 2p": 37, "As 4p": 1, "As 4s": 1, "the rest": 6}}, "structure": {"cell": {"a": 5.473, "b": 5.531, "c": 7.312, "alpha": 111.13, "beta": 96.38, "gamma": 109.9}, "sites": [["Ca", "1a", -0.0009, 0.0002, 0.0003], ["Zn", "1a", 0.9977, 0.9851, 0.496], ["Mn", "1a", 0.5043, 0.4986, 0.4979], ["H", "1a", 0.0303, 0.4926, 0.5209], ["H", "1a", 0.2088, 0.544, 0.7463], ["H", "1a", 0.79, 0.4553, 0.2649], ["As", "1a", 0.4136, 0.7882, 0.2006], ["As", "1a", 0.5855, 0.2093, 0.798], ["O", "1a", 0.1698, 0.4427, 0.5906], ["O", "1a", 0.2458, 0.7051, 0.967], ["O", "1a", 0.2481, 0.0768, 0.762], ["O", "1a", 0.3096, 0.032, 0.3489], ["O", "1a", 0.3202, 0.4947, 0.2532], ["O", "1a", 0.6779, 0.5044, 0.747], ["O", "1a", 0.6841, 0.9643, 0.6454], ["O", "1a", 0.7504, 0.923, 0.2373], ["O", "1a", 0.7532, 0.2909, 0.0303], ["O", "1a", 0.8296, 0.5547, 0.4167]], "relaxed_in": "r²SCAN+U (U = 1.7 eV on Mn)", "starting_structure": "a calculated one from the Materials Project"}, "ground_state": {"method": "r²SCAN+U", "program": "our DFT code", "energy_above_hull_meV_per_atom": 0, "magnetic_order": "antiferromagnetic"}, "notes_on_the_results": {"notes": ["The remaining notes are on the crystal's structure and ground state.", "The electrons with a U may settle in several states, and this is the lowest that a search found in this cell."]}, "run_times": {"this_property": ["Our DFT code, r²SCAN+U single point with density of states, 2 runs (36 atoms, 60 k-points, 528-point k-mesh for the density of states, spin-polarised): 9.2 to 12 min each on 16 vCPUs (Intel Xeon).", "Of these, the runs added for the analysis of the shells (methods run: r²SCAN+U) used 2.4 vCPU-hours.", "Of these, the runs added for the analysis of the band edges (methods run: r²SCAN+U) used 3.3 vCPU-hours.", "A calculation may also rest on runs that weren't added for it."]}}